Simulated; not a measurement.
{"step": "Rh(C2H5)F3* → RhF3* + C2H5*", "face": "RhAl(110)", "about": "Part of a network of reactions for the thermal atomic layer deposition of RhAl on itself. The slab was cut from the crystal at rev-vdW-DF2's lattice (a = 2.990 Å), and is 6.4 Å thick, with its lowest 50% of atoms held and Al and Rh outermost. In rev-vdW-DF2 it had the lowest surface energy of 8 endings of 5 low-index faces that aren't polar, each in its smallest cell, at chemical potentials midway between those of the film's equilibria with its two neighbouring solids. In rev-vdW-DF2's tests of this slab with Cl, CO and an adatom, a finer k-mesh than the energies' moved an energy of adsorption by up to 0.04 eV (2.3%), a wider cell (where the site was the same) by 0.009 eV (0.5%), and more held layers by 0.06 eV (3.7%), where the percentages are of those energies' mean size.", "method": "Plane-wave PAW DFT in our DFT code. rev-vdW-DF2 made the structures and vibrations, from starts that learned potentials proposed, and r²SCAN+rVV10, optB88-vdW and RPBE are single points on those structures. optB88-vdW is close kin to rev-vdW-DF2, so their agreement shows little, and RPBE has no dispersion, so it binds large fragments too weakly. A star marks what is adsorbed. Each fragment is alone in its cell on a clean face, where a film that grows is crowded and rough. Energies are electronic, with no zero-point energy unless they say so. The slab is Al32Rh32, with its lowest 32 atoms held, in a cell of 1.01 nm² by 25 Å, with a dipole correction. Its k-mesh is 2×2 shifted for structures and 3×3 for energies, which are extrapolated from a Gaussian smearing of 0.2 eV. Each energy had a search for lower electronic states. rev-vdW-DF2's also tested for a magnet, and the other methods have spin only where it found one. Wavenumbers are with the slab held still, so by the reduced mass the stretch of a bond to one of its atoms is too low, by up to about half where that atom is much the lighter. Reactants and products are each at their lowest found, and apart, from runs that aren't among those timed here. Atoms count as bonded within 1.22 times the sum of their covalent radii plus 0.1 Å, and hollows of different stacking aren't told apart.", "search": "The learned potential PET-MAD began 18 scans and 40 guesses with the bonds half made, and refined the lowest, which it also tried at 24 other places. Another learned potential climbed from 32 copies of the lowest tops. DFT tried 4 of the lowest paths, and a lower one may exist. Moves between sites and conformers are taken to be faster than the step. One calculator jumped between all these structures, which is the likely cause of any warning on its trajectory's energy.", "known_errors": ["Against 15 barriers of small molecules on Ru, Rh, Ir and NiAl, derived from measurements (three are those of functionals that match molecular beams, one of them RPBE), the mean absolute error was 0.41 eV (46% of the mean size) in rev-vdW-DF2, 0.50 (55%) in r²SCAN+rVV10, 0.35 (39%) in optB88-vdW and 0.16 (18%) in RPBE. On average rev-vdW-DF2 put the 7 from the gas 0.56 eV (77%) too low, the 5 splittings on the surface 0.29 eV (31%) too low and the 3 recombinations 0.28 eV (22%) too high. In rev-vdW-DF2, 29 differences between them of over 0.2 eV (0.87 on average) were 58% off, and 86% had the right sign. So rev-vdW-DF2 missed our pass mark (0.2 eV and 25%, with differences under 50% off and 85% right in sign). RPBE met it. Trends between faces are barely tested. No measured case had a halogen, a precursor or a large ligand, or was on Mo or a silicide.", "In all 26 whole reactions that were checked against tabulated enthalpies (of metal halides, carbonyls and RuO₄), all four methods put the way from the gaseous precursor to the film too far uphill, by a mean 1.6 to 1.9 eV a molecule (47% to 57% of the mean size). Their spread doesn't show this error, and how it's shared among the steps is unknown.", "A random 162 steps were searched again on PET-MAD alone, about three times as hard and from another seed. In rev-vdW-DF2 its top was over 0.1 eV lower (about 14% of a typical barrier) in 24, and that much higher in 11. Only 10 of the lower ones were converged saddles that lead to the products, and those were at most 0.5 eV lower.", "As a test of the program alone, VASP made r²SCAN+rVV10 single points on the same structures for 1099 steps of smaller fragments without spin. Its barriers differed from our DFT code's by a mean 0.004 eV (0.6% of their mean size), and by at most 0.03."], "outcome": "The top is a saddle that was converged on DFT's forces, with a negative curvature along its mode. DFT relaxations from its two sides gave the structures before and after it. Those could stop at 0.05 eV/Å, so either may be a shelf and no true minimum.", "top_above_the_reactants_eV": {"rev-vdW-DF2": 1.24, "r²SCAN+rVV10": 1.25, "optB88-vdW": 1.25, "RPBE": 1.26, "range": "0.02 eV, 2% of their mean size (0.01 eV without RPBE)"}, "reaction_energy_eV": {"rev-vdW-DF2": 1.19, "r²SCAN+rVV10": 1.3, "optB88-vdW": 1.34, "RPBE": 0.97, "range": "0.37 eV, 31% of their mean size (0.15 eV without RPBE)", "signs": "agree"}, "rates": {"about": "By transition-state theory, at kT/h over the highest in free energy of the top and the two sides, with no tunnelling, diffusion or count of equivalent paths. Where two fragments meet, a constant is per site, and is to be multiplied by both coverages. The adsorbate's atoms vibrate harmonically on a rigid slab, with imaginary modes and those under 50 cm⁻¹ raised to that, which understates the entropy of what is loosely bound.", "°C": [200, 300, 400], "forward": {"rev-vdW-DF2_zero_point_change_to_the_top_eV": -0.07, "rev-vdW-DF2_prefactor_over_the_top_at_300_°C_per_s": "7.5e+12", "log10_rate_constant_per_s": {"rev-vdW-DF2": [0.3, 2.5, 4.1], "r²SCAN+rVV10": [-0.1, 2.5, 4.1], "optB88-vdW": [-0.5, 2.1, 4.0], "RPBE": [0.1, 2.3, 3.9], "range": [0.8, 0.4, 0.2], "range_without_RPBE": [0.8, 0.4, 0.1]}}, "backward": {"rev-vdW-DF2_zero_point_change_to_the_top_eV": -0.09, "rev-vdW-DF2_prefactor_over_the_top_at_300_°C_per_s": "6.3e+11", "log10_rate_constant_per_s": {"rev-vdW-DF2": [12.3, 12.2, 12.2], "r²SCAN+rVV10": [13.0, 13.1, 12.9], "optB88-vdW": [13.0, 13.1, 13.1], "RPBE": [9.6, 10.0, 10.3], "range": [3.4, 3.1, 2.8], "range_without_RPBE": [0.7, 0.9, 0.9]}}}, "in_rev-vdW-DF2": {"apart": {"Rh(C2H5)F3*": "Rh to 1 Al and 1 Rh; F to 1 Al (×3)", "RhF3*": "Rh to 2 Al and 2 Rh; F to 1 Al (×2)", "C2H5*": "C to 1 Rh"}, "along_the_path": {"before": {"eV_against_the_top_on_the_structures_mesh": -0.08, "parting_Rh1–C2_Å": 2.36, "bonded": "Rh to 1 Al and 1 Rh; C to 1 Rh; F to 1 Al (×3)"}, "top": {"eV_against_the_top_on_the_structures_mesh": 0.0, "parting_Rh1–C2_Å": 2.82, "bonded": "Rh to 2 Al and 1 Rh; C to 1 Rh; F to 1 Al (×3)"}, "after": {"eV_against_the_top_on_the_structures_mesh": -0.09, "parting_Rh1–C2_Å": 3.86, "bonded": "Rh to 1 Al and 1 Rh; C to 1 Al and 1 Rh; F to 1 Al (×3)"}}, "at_the_top": {"bonds_to_the_slab_Å": {"Rh1–Rh(s)": [2.53], "Rh1–Al(s)": [3.07, 3.15], "C2–Rh(s)": [2.17], "F9–Al(s)": [1.81], "F10–Al(s)": [1.81], "F11–Al(s)": [1.79]}, "own_bonds_Å": {"Rh1–H3": 1.79, "C2–H3": 1.19, "C2–C5": 1.52, "Rh1–F9": 2.19, "Rh1–F10": 2.12, "Rh1–F11": 2.2}, "bader_charge_e": -2.01, "bader_charges_e": {"Rh1": 0.65, "C2": -0.17, "C5": 0.04, "F9": -0.83, "F10": -0.81, "F11": -0.82}, "work_function_eV": {"clean": 5.05, "with_it": 5.0}, "d_band_centre_of_the_bonded_atoms_when_clean_eV": -1.61, "moment_of_the_cell_μB": 0.6, "largest_move_of_a_slab_atom_Å": 0.45, "wavenumbers_cm-1": "148i 60 72 81 123 136 150 182 194 221 245 247 286 318 371 388 401 410 651 762 941 983 1039 1178 1283 1345 1415 1441 2050 2865 2915 2976 3029", "structure_Å": "Rh1 0.00 0.00 2.20; C2 -0.85 -2.69 2.03; H3 -0.16 -1.78 2.35; H4 -0.09 -3.47 2.24; C5 -1.97 -2.81 3.05; H6 -2.73 -2.03 2.95; H7 -2.47 -3.79 2.92; H8 -1.57 -2.77 4.08; F9 2.19 -0.05 2.14; F10 -2.11 0.11 2.03; F11 -0.12 2.18 1.90; Al(s) -0.58 2.34 0.18; Al(s) -2.37 -0.10 0.25; Rh(s) 0.28 -0.17 -0.30; Rh(s) -1.43 -2.54 -0.05; Al(s) 2.80 -0.17 0.44"}}, "notes": ["In r²SCAN+rVV10, optB88-vdW the top lies below the reactants or the products, so the barrier is only the rise to the higher of those."], "run_times": ["a search for a fragment's poses with the learned potential PET-MAD (75 atoms): 807 s on 16 vCPUs (Intel Xeon).", "a search for a step's saddles with the learned potential PET-MAD (75 atoms): 1,647 s on 16 vCPUs (Intel Xeon).", "rev-vdW-DF2 search for a saddle and its ends in our DFT code, with the learned potential PET-MAD choosing the steps, 2 runs (75 atoms): 831 to 4,110 s each on 16 vCPUs (AMD EPYC, Intel Xeon).", "rev-vdW-DF2 relaxation of a slab in our DFT code (64 atoms): 21 s on 16 vCPUs (AMD EPYC).", "rev-vdW-DF2 single point on a slab in our DFT code, with a search for lower electronic states, 3 runs (64 to 75 atoms): 12 to 168 s each on 16 vCPUs (AMD EPYC).", "r²SCAN+rVV10 single point on a slab in our DFT code, with a search for lower electronic states, 2 runs (64 to 75 atoms): 72 to 292 s each on 16 vCPUs (AMD EPYC).", "optB88-vdW single point on a slab in our DFT code, with a search for lower electronic states, 2 runs (64 to 75 atoms): 21 to 186 s each on 16 vCPUs (AMD EPYC).", "RPBE single point on a slab in our DFT code, with a search for lower electronic states, 2 runs (64 to 75 atoms): 18 to 142 s each on 16 vCPUs (AMD EPYC).", "searches for saddles and their ends with a learned potential, and not DFT (75 atoms): 40 s on one shared H100.", "rev-vdW-DF2 force constants of an adsorbate by finite differences in our DFT code, 2 runs (75 atoms): 860 to 2,028 s each on 16 vCPUs (AMD EPYC, Intel Xeon)."]}